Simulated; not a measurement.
{"formula": "TlHP2O7", "space_group": "P2_1/c", "property": "Seebeck coefficient against doping and temperature", "of": {"carriers": "electrons"}, "method": {"name": "Boltzmann equation at a constant relaxation time, on HSE06's bands with spin–orbit coupling, as our own script fitted them to its levels and r²SCAN's", "program": "The DFT code and BoltzTraP2 26.3.1", "known_error": "In our only tests with gaps over 1 eV in r²SCAN, on three oxides and TiCoSb, whose gaps reach 2.2 eV, it fell short of all 14 measured coefficients, typically by a third. Our checks add no k-points between the lines that a note describes, so a value can occasionally be off by several times what they show, above all where many bands cross near an edge, as in a supercell."}, "notes": ["Each mass is that of one parabolic band with as many electrons and the same conductivity or Seebeck coefficient.", "The values without an axis are for grains of all orientations side by side. In so low a symmetry the axes are the conductivity's principal ones, which are found anew at each doping and temperature.", "While one sign of carrier conducts, the coefficient depends on how the relaxation time changes with energy, and not on its length. The second set of values has scattering in proportion to the density of states, which in doped crystals missed measurements by more, nearly always falling short, and sometimes had the wrong sign.", "The highest power factor is sought among the dopings of 10¹⁷ to 10²¹ per cm³ that give the coefficient the carriers' own sign, and leave the Fermi level within 0.5 eV of the gap.", "Doping only moves the Fermi level in the static crystal's bands, which is crude at 10²¹ per cm³. Phonon drag and polarons are left out, and whether the crystal can be so doped or so heated isn't calculated.", "The remaining notes are on the crystal's structure and ground state.", "The gap in r²SCAN is typically 20 to 30% too narrow, by our tests."], "values": {"net_doping_per_cm3": [1e+18, 1e+19, 1e+20, 1e+21], "seebeck_coefficient_microvolt_per_K": {"300 K": [-415, -224, -75, null], "600 K": [-506, -310, -134, null], "900 K": [-561, -364, -178, null]}, "seebeck_coefficient_with_scattering_by_density_of_states_microvolt_per_K": {"300 K": [-368, -180, -46, null], "600 K": [-455, -260, -91, null], "900 K": [-505, -309, -126, null]}, "seebeck_coefficient_by_axis_microvolt_per_K": {"best conducting": {"300 K": [null, null, -76, null], "600 K": [-508, -312, -136, null], "900 K": [-564, -367, -182, null]}, "second": {"300 K": [-415, null, -75, null], "600 K": [-507, -311, -135, null], "900 K": [-562, -365, -180, null]}, "third": {"300 K": [-414, -222, -73, null], "600 K": [-503, -307, -130, null], "900 K": [-555, -358, -171, null]}}, "conductivity_over_relaxation_time_1e18_per_ohm_m_s": {"300 K": [0.051, 0.51, 4.8, null], "600 K": [0.048, 0.48, 4.6, null], "900 K": [0.046, 0.45, 4.3, null]}, "conductivity_over_relaxation_time_by_axis_1e18_per_ohm_m_s": {"best conducting": {"300 K": [null, null, 5.4, null], "600 K": [0.055, 0.54, 5.2, null], "900 K": [0.052, 0.52, 5.0, null]}, "second": {"300 K": [0.057, null, 5.3, null], "600 K": [0.054, 0.54, 5.1, null], "900 K": [0.051, 0.51, 4.9, null]}, "third": {"300 K": [0.039, 0.39, 3.6, null], "600 K": [0.037, 0.36, 3.4, null], "900 K": [0.034, 0.34, 3.2, null]}}, "fermi_level_above_the_conduction_band_bottom_eV": {"300 K": [-0.06, 0.01, 0.13, null], "600 K": [-0.17, -0.05, 0.12, null], "900 K": [-0.31, -0.13, 0.08, null]}, "conductivity_mass_in_electron_masses": {"300 K": [0.55, 0.56, 0.59, null], "600 K": [0.58, 0.59, 0.62, null], "900 K": [0.62, 0.62, 0.65, null]}, "seebeck_mass_in_electron_masses": {"300 K": [0.54, 0.54, 0.56, null], "600 K": [0.55, 0.55, 0.56, null], "900 K": [0.56, 0.56, 0.57, null]}, "highest_power_factor_over_relaxation_time_1e10_W_per_m_K2_s": {"300 K": 3.0, "600 K": 8.2, "900 K": 14}, "doping_at_that_power_factor_per_cm3": {"300 K": 4e+19, "600 K": 1e+20, "900 K": 2e+20}, "seebeck_coefficient_at_that_power_factor_microvolt_per_K": {"300 K": -132, "600 K": -137, "900 K": -144}, "gap_of_these_bands_eV": 3.79}, "structure": {"cell": {"a": 7.278, "b": 9.026, "c": 9.928, "beta": 119.35}, "sites": [["Tl", "4e", 0.0246, 0.2074, -0.0011], ["H", "4e", 0.444, 0.5558, 0.7892], ["P", "4e", 0.0606, 0.0067, 0.7358], ["P", "4e", 0.442, 0.6415, 0.2675], ["O", "4e", -0.0031, 0.5067, 0.3631], ["O", "4e", 0.0606, 0.1709, 0.7036], ["O", "4e", 0.0708, 0.0855, 0.4049], ["O", "4e", 0.2992, 0.5528, 0.3208], ["O", "4e", 0.3221, 0.7235, 0.6735], ["O", "4e", 0.3641, 0.1808, 0.0845], ["O", "4e", 0.4833, 0.5368, 0.1609]], "relaxed_in": "r²SCAN", "starting_structure": "a measured one from the Crystallography Open Database"}, "ground_state": {"method": "r²SCAN", "program": "dft", "energy_above_hull_meV_per_atom": 0, "magnetic_order": "none"}, "notes_on_the_results": {"notes": ["The bands are r²SCAN's, corrected by a fit to HSE06's own levels at 36 k-points. Near the edges the fit misses a point that is left out of it by about 6 meV, on average.", "The bands have a gap of 3.79 eV, against a gap of 2.69 eV in r²SCAN with spin–orbit coupling.", "Within 0.3 eV of their bottom, the conduction bands have minima at Γ (one valley).", "The sums count the calculated bands' states within 1.2 eV of the band edges, with BoltzTraP2's limit on the Fermi function's argument (fd._FD_XMAX) set to 60. For the second set, our script finds the mean squared velocity at each energy in bins of 0.005 meV, on up to eight randomly shifted k-meshes.", "BoltzTraP2 interpolated the bands from 546 k-points that symmetry leaves distinct, and misses further points near the edges by about 1 meV. The crystal's lattice planes lie up to 9.0 Å apart, so each k-point near a band edge was put on a line of 12 across the zone, at right angles to those planes. As a check, the sums were repeated with lines of half as many, and with a Fourier series that is smoother from one line to the next, each time with other random shifts. That changes the given tables of Seebeck coefficients and conductivities by 5% or less, with a coefficient's size taken as at least 86 μV/K and at most 500. Any that it changes by over 5%, or doesn't give, is null, as is an axis's coefficient wherever its conductivity is. So is any mass or power factor that rests on one, or itself changes by over 10%, or whose best doping isn't settled.", "A Seebeck coefficient is also null where the Fermi level would lie over 0.5 eV beyond the gap, which wasn't calculated."]}, "run_times": {"this_property": ["r²SCAN+SOC single point with band energies, 7 runs (44 atoms, 20 k-points): from 28 s (bands at 6 k-points) to 2.1 min (bands at 50 k-points) on 16 vCPUs (Intel Xeon), summing to 10 min.", "Gaussian-process model of a hybrid's correction to the bands, 3 runs: 1 s each on 4 vCPUs (AMD EPYC), summing to 3 s.", "HSE06+SOC single point with band energies, 5 runs (44 atoms, 8 k-points, bands at 6 k-points, light settings): 2.8 to 3.4 min each on 32 vCPUs (Intel Xeon), summing to 16 min.", "r²SCAN+SOC single point with band energies, 7 runs (44 atoms, 20 k-points): from 63 s (bands at 53 k-points) to 4.3 min (bands at 54 k-points) on 16 vCPUs (Intel Xeon), summing to 20 min.", "BoltzTraP2, band interpolation and Boltzmann transport, 3 runs (44 atoms, 22 bands): from 19 s (546 irreducible k-points) to 25 s (383 irreducible k-points) on 4 vCPUs (Intel Xeon), summing to 65 s.", "BoltzTraP2, band interpolation and search for valleys (44 atoms, 22 bands, 176 irreducible k-points): 3 s on 4 vCPUs (Intel Xeon).", "Together these used 17 vCPU-hours."]}}